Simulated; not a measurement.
{"formula": "TiSnBi", "space_group": "Fddd", "property": "optical response and colour of a metal", "method": {"name": "r²SCAN", "program": "dft", "known_error": "In our tests on 21 metals, its reflectance near 633 nm missed the measured one by 4 percentage points in the median, but by 19 to 28 in copper, TiN and AuAl₂, and in an earlier test by 38 in VN."}, "notes": ["The spectrum is that of independent particles, without local fields or spin–orbit coupling. The free electrons' damping isn't calculated, but taken as 0.1 eV. The transitions between bands are smeared by 0.1 eV, and their lifetimes, which would smooth peaks and dips, are left out.", "A reflectance is a flat surface's at normal incidence, and the colour is that of its mirror reflection in daylight. They and ε are means over polarisations. The film is free-standing and has that mean ε, and the sunlight is AM1.5G. The sphere is far smaller than the wavelength, and a value for a range is a mean over photon energy. The dip is the lowest clear local minimum from 390 to 750 nm, and its place is only rough.", "The lowest plasmon is taken as the first energy at which ε₁ rises through zero with an ε₂ under 2, or under 5 if that zero is sharp. The strongest peak of energy loss can lie far higher. Over 8 eV ε₁ often grazes zero, so the plasmon can be many eV wide, and another zero could have counted. Its energy hasn't been tested against measurement."], "values": {"unscreened_plasma_energy_of_free_electrons_eV": 3.41, "least_unscreened_plasma_energy_over_polarisations_eV": 2.74, "polarisation_of_plasmon_and_onset": "along b", "lowest_plasmon_eV": 16.16, "interband_onset_eV": null, "reflectance_percent": {"450 nm": 56, "550 nm": 57, "633 nm": 58, "650 nm": 58}, "permittivity_at_633_nm": {"ε1": 1.5, "ε2": 27}, "dip_in_reflectance": {"wavelength_nm": 480, "reflectance_percent": 55}, "interband_ε2": {"0.5 eV": 71, "0.75 eV": 47, "1 eV": 38, "1.25 eV": 38, "1.5 eV": 32, "2 eV": 26, "3 eV": 23, "5 eV": 10}, "colour_CIELAB": {"L*": 80, "a*": 1, "b*": 1, "C*": 1}, "sunlight_absorbed_by_an_opaque_piece_percent": 40, "daylight_through_a_10_nm_film_percent": 17, "width_of_hyperbolic_range_eV": 0.0, "absorption_of_a_small_sphere_in_water_um2_per_um3": {"400 to 700 nm": 10, "700 to 1350 nm": 4.0}, "mean_interband_ε2_from_800_to_2500_nm": 43}, "structure": {"origin_choice": 2, "cell": {"a": 5.724, "b": 9.948, "c": 19.56}, "sites": [["Ti", "16g", 0.125, 0.125, 0.2518], ["Sn", "16g", 0.125, 0.125, 0.5408], ["Bi", "16f", 0.125, 0.2934, 0.125]], "relaxed_in": "r²SCAN", "starting_structure": "a calculated one from the Alexandria database"}, "ground_state": {"method": "r²SCAN", "program": "dft", "energy_above_hull_meV_per_atom": 81, "magnetic_order": "none"}, "notes_on_the_results": {"notes": ["The free electrons' plasma energy is 3.41 eV (3.7 along a, 3.7 along b and 2.7 along c). The plasmon is given for light polarised along b, where the crystal conducts best. That polarisation's ε₁ first rises through zero at 1.03 eV, but with an ε₂ of 46 that is too damped to count as a plasmon. The lowest zero that is sharp, or has little loss, is the plasmon at 16.16 eV.", "For light polarised along b, the ε₂ of the transitions between bands is already over 1 at 0.3 eV, the lowest energy that is looked at, so no onset is given. A clear window, in which it stays under 1 just above the plasmon, is looked for only where the plasmon lies under 5 eV.", "At 633 nm, by axis, ε is −3.0 + 26i along a, 0.09 + 28i along b and 7.2 + 27i along c. Depending on the polarisation, it reflects 60% along a, 59% along b and 55% along c, a contrast of 5 points.", "The absorption of a small sphere of it in water has no strong, clear peak between 0.5 and 5 eV, but rises to 45 μm² per μm³ by 5 eV. The sphere's plasmon needs ε₁ near −3.5 and a small ε₂.", "From 1.24 eV to 3.08 eV, ε₁ is negative for one polarisation and positive for another, and that is the widest of several such stretches. But to count as hyperbolic it has to be larger in size than ε₂ in both, and no such range is 0.05 eV wide. Within that stretch it comes nearest at 1.43 eV, where ε is 5.3 + 37i along a, −6.5 + 36i along b and 6.0 + 33i along c.", "The remaining notes are on the crystal's structure and ground state.", "Another structure of this formula, one built by analogy in space group Fddd too but with its atoms arranged differently, lies 38 meV per atom below the crystal."]}, "run_times": {"this_property": ["r²SCAN single point with independent-particle optics (12 atoms, 320 k-points, 160-point k-mesh for the optics, 182 bands, k·p interpolation between the k-points): 82 s on 16 vCPUs (Intel Xeon)."]}}